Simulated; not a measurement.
{"formula": "Y12Ni6In", "space_group": "Im-3", "property": "plasma frequency and Fermi velocity", "method": {"name": "r²SCAN", "program": "The DFT code and BoltzTraP2 26.3.1", "known_error": "In our tests on 28 metals, its plasma frequencies missed the measured ones by 13% in the median and were mostly too high, most of all in the magnets Fe and FeSn, at 1.7 and 2.6 times the measured."}, "notes": ["BoltzTraP2 interpolated the bands from 518 irreducible k-points. The sums over the Fermi surface are at 300 K, without spin–orbit coupling. The plasma frequency is Drude's, unscreened. All electrons are taken to have one mean free path λ, which isn't calculated. Correlations that make electrons heavier are left out.", "These are the figures of the magnetic order that is given, and can change much with that order."], "caution": "The crystal's structure or ground state is in some doubt; see the notes after the results.", "structure": {"cell": {"a": 9.732}, "sites": [["Y", "24g", 0, 0.1885, 0.3034], ["Ni", "12e", 0.1201, 0, 0.5], ["In", "2a", 0, 0, 0]], "relaxed_in": "r²SCAN", "starting_structure": "a calculated one from the Materials Project"}, "values": {"plasma_frequency_eV": 1.51, "rms_fermi_velocity_1e5_m_per_s": 1.56, "resistivity_times_mean_free_path_1e-16_ohm_m2": 37.0, "spin_polarisation_of_current_percent": -12}, "ground_state": {"method": "r²SCAN", "program": "dft", "energy_above_hull_meV_per_atom": 0, "magnetic_order": "ferromagnetic", "kind_of_order_is_decided_in_this_method": false}, "notes_on_the_results": {"notes": ["The mean plasma frequency is 1.00 eV for the majority spin and 1.13 eV for the minority spin, which add in squares. In these sums the two spins have 0.41 and 0.46 states per eV and atom, with root-mean-square velocities of 1.51 and 1.60 × 10⁵ m/s. With one relaxation time, the current's spin polarisation is 12%, in favour of the minority spin.", "The remaining notes are on the crystal's structure and ground state.", "The magnetic order is undecided, since a rougher run with opposed spins, which are slight within the atomic spheres, ended near or below parallel spins and wasn't followed up. DFT often gives a metal weak moments that the real one lacks, so this one's may not be real."]}, "run_times": {"this_property": ["r²SCAN single point with band energies, 10 runs (19 atoms, 6×6×6 k-mesh, spin-polarised): from 26 s (bands at 18 k-points) to 2.1 min (bands at 320 k-points) on 16 vCPUs (AMD EPYC), summing to 13 min.", "BoltzTraP2, band interpolation and Boltzmann transport, 5 runs (19 atoms, 21 bands): from 4 s (18 irreducible k-points) to 9 s (518 irreducible k-points) on 4 vCPUs (AMD EPYC), summing to 28 s.", "Together these used 3.5 vCPU-hours."]}}